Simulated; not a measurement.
{"formula": "TlCr2Te4", "space_group": "R-3m", "property": "relaxed structure and formation energy", "method": {"name": "r²SCAN+rVV10", "program": "our DFT code", "known_error": "On layered crystals in our tests, it missed measured formation enthalpies by 0.08 eV per atom and volumes by 1.9% on average. Its competing phases and elements may have used any of our builds. Put on one zero, their energies agreed within 0.13 meV per atom in nine of ten, but about one magnetic run in fifty ended in another state."}, "notes": ["A learned potential took the relaxation's first steps, and DFT finished it. No distortion of lower symmetry was looked for, except any that an order of spins or orbitals brings, so the crystal may be unstable against one.", "The values with spin–orbit coupling rest on a further run, with no atom moved and the spins started along c. All the others leave it out. In our tests on six compounds, our DFT code and VASP differed by 0.01 eV per atom on average in the coupling's effect on the formation energy.", "The hull is built from a list of measured and predicted phases of these elements, in the same method. Most of those were relaxed by a learned potential and then loosely by DFT, which in a few left the potential's cell as it was.", "In our tests the cohesive energies of 22 transition metals missed by 0.4 eV per atom on average, and a compound carries its elements' errors in proportion.", "Without spin–orbit coupling, which lowers free atoms of Tl, Pb, Bi and Po, the cohesive energy is too high.", "The states at the Fermi level are averaged over about 0.1 eV.", "A label such as Te1 counts that element's sites, in the structure's order.", "The formation energy is relative to hcp Tl, antiferromagnetic bcc Cr and trigonal Te.", "Our list of phases has no other structure of this formula, so none was compared.", "r²SCAN+rVV10 can give a metal moments that are too large, or that the real one lacks, and can choose the wrong order."], "values": {"formation_energy_eV_per_atom": -0.399, "energy_above_hull_meV_per_atom": 12, "cohesive_energy_eV_per_atom": 3.24, "band_gap_eV": 0.0, "states_at_fermi_level_per_eV_per_atom": 0.3, "unenhanced_sommerfeld_coefficient_mJ_per_K2_per_mol_of_atoms": 0.71, "density_g_per_cm3": 7.16, "volume_Å3_per_atom": 27.13, "magnetic_order": "antiferromagnetic", "kind_of_order_is_decided_in_this_method": true, "net_moment_μB_per_formula_unit": 0.0, "formation_energy_with_spin_orbit_eV_per_atom": -0.386, "band_gap_with_spin_orbit_eV": 0.0, "states_at_fermi_level_with_spin_orbit_per_eV_per_atom": 0.27, "dimensions_of_bonding": 2, "is_polar": false, "nearest_neighbours_Å": {"Cr–Te": 2.74, "Tl–Te": 3.36}, "neighbours": {"Tl": "6 Te at 3.36 Å", "Cr": "6 Te (3 at 2.74 and 3 at 2.75 Å) [CrTe₆ octahedron, angles 86 to 94°]", "Te1": "3 Cr at 2.74 Å", "Te2": "3 Cr at 2.75 Å and 3 Tl at 3.36 Å"}, "lowest_mixture_of_other_formulas": [{"formula": "TlCrTe2", "space_group": "P-3m1", "share_of_atoms": 0.571, "formation_energy_eV_per_atom": -0.432, "structure_is_from": "the Materials Project"}, {"formula": "Cr5Te8", "space_group": "C2/m", "share_of_atoms": 0.371, "formation_energy_eV_per_atom": -0.442, "structure_is_from": "the Materials Project"}, {"formula": "Te", "share_of_atoms": 0.057}], "energy_above_that_mixture_meV_per_atom": 12}, "structure": {"cell": {"a": 4.007, "c": 40.987}, "sites": [["Tl", "3a", 0, 0, 0], ["Cr", "6c", 0, 0, 0.4289], ["Te", "6c", 0, 0, 0.1312], ["Te", "6c", 0, 0, 0.2738]], "relaxed_in": "r²SCAN+rVV10", "before_relaxation": {"source": "a calculated one from the Alexandria database", "space_group": "R-3m", "cell": {"a": 3.999, "c": 41.955}, "sites": [["Tl", "3a", 0, 0, 0], ["Cr", "6c", 0, 0, 0.4286], ["Te", "6c", 0, 0, 0.13], ["Te", "6c", 0, 0, 0.2736]]}}, "notes_on_the_results": {"notes": ["Through its 6 Te, Tl shares edges with 6 Tl and 6 Cr, and corners with 6 Cr. Through its 6 Te, Cr shares edges with 3 Tl and 6 Cr, and corners with 3 Tl.", "The strongest bonds, judged by their lengths, form layers, and the shortest contact between those is Te–Te at 3.71 Å.", "The relaxed crystal is itself among the listed phases, one from Alexandria."]}, "run_times": {"relaxation_and_ground_state": ["The learned potential PET-OMat, first guess at the structure, which DFT may not use (7 atoms): 9 s on 4 vCPUs (Intel Xeon).", "Our DFT code, r²SCAN+rVV10 single point (7 atoms, 64 k-points, spin-polarised): 5 s on 4 vCPUs (Intel Xeon 6975P-C).", "Our DFT code, r²SCAN+rVV10 single point (28 atoms, 100 k-points, spin-polarised, light settings): 3 s on one H100 GPU.", "Our DFT code, r²SCAN+rVV10 single point, 4 runs (spin-polarised, light settings): from 7 s (7 atoms, 400 k-points) to 93 s (28 atoms, 400 k-points) on 16 vCPUs (AMD EPYC), summing to 2.4 min.", "Our DFT code, r²SCAN+rVV10 relaxation, 2 runs (7 atoms, spin-polarised): 18 s (200 k-points, 6 steps) and 33 s (722 k-points, 4 steps) on 4 vCPUs.", "Our DFT code, r²SCAN+rVV10 relaxation (7 atoms, 675 k-points, spin-polarised, 4 steps): 17 s on 16 vCPUs (AMD EPYC).", "Our DFT code, r²SCAN+rVV10 single point, 3 runs (7 atoms, spin-polarised, light settings): from 22 s (196 k-points) to 23 s (200 k-points) on 4 vCPUs (Intel Xeon), summing to 67 s.", "Our DFT code, r²SCAN+rVV10 single point, 6 runs (14 atoms, spin-polarised, light settings): from 7 s to 21 s (both of those: 100 k-points) on 16 vCPUs (Intel Xeon), summing to 74 s.", "Our DFT code, r²SCAN+rVV10 relaxation, 2 runs (14 atoms, spin-polarised): 30 s (121 k-points, 6 steps) and 53 s (361 k-points, 4 steps) on 16 vCPUs (Intel Xeon).", "Our DFT code, r²SCAN+rVV10 single point with band energies (14 atoms, 361 k-points, bands at 60 k-points, spin-polarised): 52 s on 16 vCPUs (Intel Xeon).", "Our DFT code, r²SCAN+rVV10 single point with density of states (14 atoms, 49 k-points, 392-point k-mesh for the density of states, spin-polarised): 39 s on 16 vCPUs (Intel Xeon).", "Our DFT code, r²SCAN+rVV10+SOC single point with density of states (14 atoms, 49 k-points, 392-point k-mesh for the density of states): 58 s on 16 vCPUs (Intel Xeon).", "Together these used 2.2 vCPU-hours and 3 s of an H100."]}}